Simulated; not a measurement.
{"formula": "Ba2CoPtN", "space_group": "P4/mmm", "property": "relaxed structure and formation energy", "method": {"name": "r²SCAN", "program": "our DFT code", "known_error": "On magnetic metals in our tests, it missed measured formation enthalpies by 0.08 eV per atom and volumes by 2% on average. Its competing phases and elements may have used any of our builds. Put on one zero, their energies agreed within 0.13 meV per atom in nine of ten, but about one magnetic run in fifty ended in another state."}, "notes": ["A learned potential took the relaxation's first steps, and DFT finished it. No distortion of lower symmetry was looked for, except any that an order of spins or orbitals brings, so the crystal may be unstable against one.", "The values with spin–orbit coupling rest on a further run, with no atom moved and the spins started along c. All the others leave it out. In our tests on six compounds, our DFT code and VASP differed by 0.01 eV per atom on average in the coupling's effect on the formation energy.", "The hull is built from a list of measured and predicted phases of these elements, in the same method. Most of those were relaxed by a learned potential and then loosely by DFT, which in a few left the potential's cell as it was.", "In our tests the cohesive energies of 22 transition metals missed by 0.4 eV per atom on average, and a compound carries its elements' errors in proportion.", "The states at the Fermi level are averaged over about 0.1 eV.", "Our list of phases has no other structure of this formula, so none was compared.", "r²SCAN can give a metal moments that are too large, or that the real one lacks, and can choose the wrong order."], "caution": "Some of these results are doubtful; see the notes after them.", "values": {"formation_energy_eV_per_atom": -0.608, "energy_above_hull_meV_per_atom": 81, "cohesive_energy_eV_per_atom": 4.46, "band_gap_eV": 0.0, "states_at_fermi_level_per_eV_per_atom": 0.18, "unenhanced_sommerfeld_coefficient_mJ_per_K2_per_mol_of_atoms": 0.43, "density_g_per_cm3": 7.84, "volume_Å3_per_atom": 23.0, "magnetic_order": "antiferromagnetic", "kind_of_order_is_decided_in_this_method": true, "net_moment_μB_per_formula_unit": 0.0, "formation_energy_with_spin_orbit_eV_per_atom": -0.576, "band_gap_with_spin_orbit_eV": 0.0, "states_at_fermi_level_with_spin_orbit_per_eV_per_atom": 0.22, "dimensions_of_bonding": 3, "is_polar": false, "nearest_neighbours_Å": {"Co–N": 1.78, "Ba–N": 2.84, "Ba–Pt": 3.35}, "neighbours": {"Ba": "2 N at 2.84 Å (180° apart), 4 Co at 3.35 Å and 4 Pt at 3.35 Å", "Co": "2 N at 1.78 Å (180° apart) and 8 Ba at 3.35 Å", "Pt": "8 Ba at 3.35 Å and 2 Pt at 3.56 Å", "N": "2 Co at 1.78 Å (180° apart) and 4 Ba at 2.84 Å [NCo₂Ba₄ octahedron]"}, "shortest_distances_of_other_pairs_Å": {"Ba–Ba": 3.56, "Co–Co": 3.56}, "lowest_mixture_of_other_formulas": [{"formula": "BaCoN", "space_group": "Pnma", "share_of_atoms": 0.6, "formation_energy_eV_per_atom": -0.553, "structure_is_from": "the Materials Project"}, {"formula": "BaPt", "space_group": "P6_3/mmc", "share_of_atoms": 0.4, "formation_energy_eV_per_atom": -0.893, "structure_is_from": "the Materials Project"}], "energy_above_that_mixture_meV_per_atom": 81}, "structure": {"cell": {"a": 5.684, "c": 3.559}, "sites": [["Ba", "2e", 0, 0.5, 0.5], ["Co", "1a", 0, 0, 0], ["Pt", "1c", 0.5, 0.5, 0], ["N", "1b", 0, 0, 0.5]], "relaxed_in": "r²SCAN", "before_relaxation": {"source": "a calculated one from the Alexandria database", "space_group": "P4/mmm", "cell": {"a": 5.753, "c": 3.537}, "sites": [["Ba", "2e", 0, 0.5, 0.5], ["Co", "1a", 0, 0, 0], ["Pt", "1c", 0.5, 0.5, 0], ["N", "1b", 0, 0, 0.5]]}}, "notes_on_the_results": {"notes": ["The formation energy is relative to bcc Ba, ferromagnetic fcc Co (lower in r²SCAN than its usual form), fcc Pt and N₂ molecules.", "It has no gap, as the valence and conduction bands overlap, by at least 0.38 eV.", "With spin–orbit coupling it has no gap, as the valence and conduction bands overlap by at least 0.32 eV. Without it there is none, as they overlap by at least 0.38 eV. The two overlaps come from different k-points, so a change in them needn't all be the coupling's.", "Its bands, in r²SCAN, touch or overlap only slightly, and that functional can close a real gap."]}, "run_times": {"relaxation_and_ground_state": ["The learned potential PET-OMat, first guess at the structure, which DFT may not use (5 atoms): 11 s on 4 vCPUs (AMD EPYC).", "Our DFT code, r²SCAN single point, 17 runs: from 7 s (5 atoms, 72 k-points, spin-polarised) to 44 s (10 atoms, 360 k-points, spin-polarised) on 4 vCPUs, summing to 6.4 min.", "Our DFT code, r²SCAN single point, 2 runs (spin-polarised): 21 s (10 atoms, 360 k-points) and 33 s (20 atoms, 96 k-points, light settings) on 16 vCPUs (AMD EPYC).", "Our DFT code, r²SCAN relaxation, 4 runs (5 atoms, 350 k-points, spin-polarised): from 21 s to 32 s (both of those: 4 steps) on 4 vCPUs (AMD EPYC), summing to 1.7 min.", "Our DFT code, r²SCAN relaxation, 2 runs (10 atoms, spin-polarised): 15 s (160 k-points, 5 steps) and 20 s (192 k-points, 6 steps) on 16 vCPUs (AMD EPYC).", "Our DFT code, r²SCAN single point (10 atoms, 192 k-points, spin-polarised, light settings): 2.5 min on 4 vCPUs (AMD EPYC).", "Our DFT code, r²SCAN single point with band energies, 3 runs (10 atoms, 360 k-points, spin-polarised): from 31 s (bands at 21 k-points) to 56 s (bands at 173 k-points) on 16 vCPUs, summing to 2.0 min.", "Our DFT code, r²SCAN single point with density of states (10 atoms, 105 k-points, 840-point k-mesh for the density of states, spin-polarised): 23 s on 16 vCPUs (AMD EPYC).", "Our DFT code, r²SCAN+SOC single point with density of states (10 atoms, 105 k-points, 840-point k-mesh for the density of states): 41 s on 16 vCPUs (AMD EPYC).", "Our DFT code, r²SCAN+SOC single point with band energies (10 atoms, 105 k-points, bands at 14 k-points): 20 s on 16 vCPUs (AMD EPYC).", "Together these used 2.0 vCPU-hours."]}}